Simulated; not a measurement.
{"series": "on Si(100)-(2×1), with one H on each dimer atom: M(iPr-amd)₂ binds at Si–H and loses iPr-amd as HiPr-amd", "what_changes": "the central atom M", "about": "These values are gathered from the members' own records, and the series may have further members that aren't given here. A pair of members is compared in the methods that have both. The methods disagree on it if two put it in opposite orders, each by more than any stated margin, and it's otherwise too close to tell if one is within that margin. Signs are counted likewise. A percentage is null where the mean size is within the margin. Agreement between methods doesn't show that they're right.", "quantities": [{"quantity": "the barrier from the lowest earlier minimum on the surface to the saddle, in eV", "methods_and_checks": ["Plane-wave PAW DFT on slabs in the DFT code, with no zero-point terms. A learned potential proposed the structures, r²SCAN+rVV10 converged them, and any other method is a single point on those. This sort of step hasn't been checked against measurements. Where 17 of our saddles' energies from the gas were set against experiments, mostly for small molecules on silicon and metals, r²SCAN+rVV10 was off by 0.38 eV on average (70% of their mean size), and too low in 16. On the same structures the error was 0.30 eV (55%) in rev-vdW-DF2, 0.28 eV (51%) in RPBE. RPBE has no dispersion term, so can put a state that dispersion binds, as it does a large adsorbed molecule, far too high. The methods' agreement is therefore also counted without it."], "members": [{"member": "Co", "note": "Its own record lists a doubt.", "r²SCAN+rVV10": 0.62, "HSE06-D3(BJ)": 0.69, "rev-vdW-DF2": 0.65, "RPBE": 2.19}, {"member": "Fe", "note": "Its own record lists a doubt.", "r²SCAN+rVV10": 0.6, "HSE06-D3(BJ)": 0.73, "rev-vdW-DF2": 0.57, "RPBE": 1.68}, {"member": "Mn", "note": "Its own record lists a doubt.", "r²SCAN+rVV10": 0.56, "HSE06-D3(BJ)": 0.61, "rev-vdW-DF2": 0.6, "RPBE": 1.62}, {"member": "Ni", "note": "Its own record lists a doubt.", "r²SCAN+rVV10": 0.77, "HSE06-D3(BJ)": 0.74, "rev-vdW-DF2": 1.3, "RPBE": 1.93}], "agreement": {"margin": 0.03, "all methods but RPBE": {"on_each_member's_sign": {"agree": 4, "disagree": 0}, "on_each_pair's_order": {"agree": 3, "disagree": 1, "too_close_to_tell": 2}}, "all methods": {"on_each_member's_sign": {"agree": 4, "disagree": 0}, "on_each_pair's_order": {"agree": 2, "disagree": 2, "too_close_to_tell": 2}}, "HSE06-D3(BJ) against r²SCAN+rVV10": {"on_each_member's_sign": {"agree": 4, "disagree": 0}, "on_each_pair's_order": {"agree": 4, "disagree": 0, "too_close_to_tell": 2}, "mean_difference": 0.055, "mean_absolute_difference_as_percent_of_the_mean_size": 11.0, "mean_absolute_difference_in_changes_between_members_as_percent_of_their_mean_size": 76.9}, "rev-vdW-DF2 against r²SCAN+rVV10": {"on_each_member's_sign": {"agree": 4, "disagree": 0}, "on_each_pair's_order": {"agree": 4, "disagree": 0, "too_close_to_tell": 2}, "mean_difference": 0.142, "mean_absolute_difference_as_percent_of_the_mean_size": 24.7, "mean_absolute_difference_in_changes_between_members_as_percent_of_their_mean_size": 260.0}, "RPBE against r²SCAN+rVV10": {"on_each_member's_sign": {"agree": 4, "disagree": 0}, "on_each_pair's_order": {"agree": 4, "disagree": 1, "too_close_to_tell": 1}, "mean_difference": 1.22, "mean_absolute_difference_as_percent_of_the_mean_size": 191.0, "mean_absolute_difference_in_changes_between_members_as_percent_of_their_mean_size": 247.7}}}, {"quantity": "the largest rise on the whole way from the reactants to the products, any desorption included, in eV", "methods_and_checks": ["Plane-wave PAW DFT on slabs in the DFT code, with no zero-point terms. A learned potential proposed the structures, r²SCAN+rVV10 converged them, and any other method is a single point on those. This sort of step hasn't been checked against measurements. Where 17 of our saddles' energies from the gas were set against experiments, mostly for small molecules on silicon and metals, r²SCAN+rVV10 was off by 0.38 eV on average (70% of their mean size), and too low in 16. On the same structures the error was 0.30 eV (55%) in rev-vdW-DF2, 0.28 eV (51%) in RPBE. RPBE has no dispersion term, so can put a state that dispersion binds, as it does a large adsorbed molecule, far too high. The methods' agreement is therefore also counted without it."], "members": [{"member": "Co", "note": "Its own record lists a doubt.", "r²SCAN+rVV10": 1.57, "HSE06-D3(BJ)": 1.62, "rev-vdW-DF2": 1.38, "RPBE": 2.86}, {"member": "Fe", "note": "Its own record lists a doubt.", "r²SCAN+rVV10": 1.52, "HSE06-D3(BJ)": 1.59, "rev-vdW-DF2": 1.41, "RPBE": 2.77}, {"member": "Mn", "note": "Its own record lists a doubt.", "r²SCAN+rVV10": 1.61, "HSE06-D3(BJ)": 1.66, "rev-vdW-DF2": 1.48, "RPBE": 2.68}, {"member": "Ni", "note": "Its own record lists a doubt.", "r²SCAN+rVV10": 0.88, "HSE06-D3(BJ)": 1.26, "rev-vdW-DF2": 1.3, "RPBE": 2.7}], "agreement": {"margin": 0.03, "all methods but RPBE": {"on_each_member's_sign": {"agree": 4, "disagree": 0}, "on_each_pair's_order": {"agree": 5, "disagree": 0, "too_close_to_tell": 1}}, "all methods": {"on_each_member's_sign": {"agree": 4, "disagree": 0}, "on_each_pair's_order": {"agree": 2, "disagree": 2, "too_close_to_tell": 2}}, "HSE06-D3(BJ) against r²SCAN+rVV10": {"on_each_member's_sign": {"agree": 4, "disagree": 0}, "on_each_pair's_order": {"agree": 5, "disagree": 0, "too_close_to_tell": 1}, "mean_difference": 0.137, "mean_absolute_difference_as_percent_of_the_mean_size": 9.9, "mean_absolute_difference_in_changes_between_members_as_percent_of_their_mean_size": 45.1}, "rev-vdW-DF2 against r²SCAN+rVV10": {"on_each_member's_sign": {"agree": 4, "disagree": 0}, "on_each_pair's_order": {"agree": 5, "disagree": 0, "too_close_to_tell": 1}, "mean_difference": -0.0025, "mean_absolute_difference_as_percent_of_the_mean_size": 15.2, "mean_absolute_difference_in_changes_between_members_as_percent_of_their_mean_size": 82.6}, "RPBE against r²SCAN+rVV10": {"on_each_member's_sign": {"agree": 4, "disagree": 0}, "on_each_pair's_order": {"agree": 3, "disagree": 2, "too_close_to_tell": 1}, "mean_difference": 1.36, "mean_absolute_difference_as_percent_of_the_mean_size": 97.3, "mean_absolute_difference_in_changes_between_members_as_percent_of_their_mean_size": 102.2}}}, {"quantity": "the saddle's energy from the gas, in eV", "methods_and_checks": ["Plane-wave PAW DFT on slabs in the DFT code, with no zero-point terms. A learned potential proposed the structures, r²SCAN+rVV10 converged them, and any other method is a single point on those. This sort of step hasn't been checked against measurements. Where 17 of our saddles' energies from the gas were set against experiments, mostly for small molecules on silicon and metals, r²SCAN+rVV10 was off by 0.38 eV on average (70% of their mean size), and too low in 16. On the same structures the error was 0.30 eV (55%) in rev-vdW-DF2, 0.28 eV (51%) in RPBE. RPBE has no dispersion term, so can put a state that dispersion binds, as it does a large adsorbed molecule, far too high. The methods' agreement is therefore also counted without it."], "members": [{"member": "Co", "note": "Its own record lists a doubt.", "r²SCAN+rVV10": -0.19, "HSE06-D3(BJ)": -0.29, "rev-vdW-DF2": -0.15, "RPBE": 2.86}, {"member": "Fe", "note": "Its own record lists a doubt.", "r²SCAN+rVV10": -0.29, "HSE06-D3(BJ)": -0.38, "rev-vdW-DF2": -0.23, "RPBE": 2.77}, {"member": "Mn", "note": "Its own record lists a doubt.", "r²SCAN+rVV10": -0.32, "HSE06-D3(BJ)": -0.49, "rev-vdW-DF2": -0.26, "RPBE": 2.68}, {"member": "Ni", "note": "Its own record lists a doubt.", "r²SCAN+rVV10": -0.3, "HSE06-D3(BJ)": -0.32, "rev-vdW-DF2": -0.32, "RPBE": 2.7}], "agreement": {"margin": 0.03, "all methods but RPBE": {"on_each_member's_sign": {"agree": 4, "disagree": 0}, "on_each_pair's_order": {"agree": 2, "disagree": 2, "too_close_to_tell": 2}}, "all methods": {"on_each_member's_sign": {"agree": 0, "disagree": 4}, "on_each_pair's_order": {"agree": 2, "disagree": 2, "too_close_to_tell": 2}}, "HSE06-D3(BJ) against r²SCAN+rVV10": {"on_each_member's_sign": {"agree": 4, "disagree": 0}, "on_each_pair's_order": {"agree": 2, "disagree": 0, "too_close_to_tell": 4}, "mean_difference": -0.095, "mean_absolute_difference_as_percent_of_the_mean_size": 34.5, "mean_absolute_difference_in_changes_between_members_as_percent_of_their_mean_size": 115.0}, "rev-vdW-DF2 against r²SCAN+rVV10": {"on_each_member's_sign": {"agree": 4, "disagree": 0}, "on_each_pair's_order": {"agree": 3, "disagree": 0, "too_close_to_tell": 3}, "mean_difference": 0.035, "mean_absolute_difference_as_percent_of_the_mean_size": 16.4, "mean_absolute_difference_in_changes_between_members_as_percent_of_their_mean_size": 65.0}, "RPBE against r²SCAN+rVV10": {"on_each_member's_sign": {"agree": 0, "disagree": 4}, "on_each_pair's_order": {"agree": 3, "disagree": 0, "too_close_to_tell": 3}, "mean_difference": 3.03, "mean_absolute_difference_as_percent_of_the_mean_size": 1100.9, "mean_absolute_difference_in_changes_between_members_as_percent_of_their_mean_size": 57.5}}}, {"quantity": "the adsorption energy, in eV", "methods_and_checks": ["Plane-wave PAW DFT on slabs in the DFT code, with no zero-point terms. A learned potential proposed the structures, r²SCAN+rVV10 converged them, and any other method is a single point on those. This sort of step hasn't been checked against measurements. Where 17 of our saddles' energies from the gas were set against experiments, mostly for small molecules on silicon and metals, r²SCAN+rVV10 was off by 0.38 eV on average (70% of their mean size), and too low in 16. On the same structures the error was 0.30 eV (55%) in rev-vdW-DF2, 0.28 eV (51%) in RPBE. RPBE has no dispersion term, so can put a state that dispersion binds, as it does a large adsorbed molecule, far too high. The methods' agreement is therefore also counted without it."], "members": [{"member": "Co", "note": "Its own record lists a doubt.", "r²SCAN+rVV10": -0.8, "HSE06-D3(BJ)": -0.98, "rev-vdW-DF2": -0.8, "RPBE": 0.67}, {"member": "Fe", "note": "Its own record lists a doubt.", "r²SCAN+rVV10": -0.88, "HSE06-D3(BJ)": -1.11, "rev-vdW-DF2": -0.81, "RPBE": 1.09}, {"member": "Mn", "note": "Its own record lists a doubt.", "r²SCAN+rVV10": -0.88, "HSE06-D3(BJ)": -1.1, "rev-vdW-DF2": -0.86, "RPBE": 1.06}, {"member": "Ni", "note": "Its own record lists a doubt.", "r²SCAN+rVV10": -1.07, "HSE06-D3(BJ)": -1.06, "rev-vdW-DF2": -1.62, "RPBE": 0.77}], "agreement": {"margin": 0.03, "all methods but RPBE": {"on_each_member's_sign": {"agree": 4, "disagree": 0}, "on_each_pair's_order": {"agree": 2, "disagree": 2, "too_close_to_tell": 2}}, "all methods": {"on_each_member's_sign": {"agree": 0, "disagree": 4}, "on_each_pair's_order": {"agree": 0, "disagree": 5, "too_close_to_tell": 1}}, "HSE06-D3(BJ) against r²SCAN+rVV10": {"on_each_member's_sign": {"agree": 4, "disagree": 0}, "on_each_pair's_order": {"agree": 3, "disagree": 2, "too_close_to_tell": 1}, "mean_difference": -0.155, "mean_absolute_difference_as_percent_of_the_mean_size": 17.6, "mean_absolute_difference_in_changes_between_members_as_percent_of_their_mean_size": 93.8}, "rev-vdW-DF2 against r²SCAN+rVV10": {"on_each_member's_sign": {"agree": 4, "disagree": 0}, "on_each_pair's_order": {"agree": 4, "disagree": 0, "too_close_to_tell": 2}, "mean_difference": -0.115, "mean_absolute_difference_as_percent_of_the_mean_size": 17.6, "mean_absolute_difference_in_changes_between_members_as_percent_of_their_mean_size": 232.1}, "RPBE against r²SCAN+rVV10": {"on_each_member's_sign": {"agree": 0, "disagree": 4}, "on_each_pair's_order": {"agree": 2, "disagree": 3, "too_close_to_tell": 1}, "mean_difference": 1.81, "mean_absolute_difference_as_percent_of_the_mean_size": 198.9, "mean_absolute_difference_in_changes_between_members_as_percent_of_their_mean_size": 197.5}}}, {"quantity": "the reaction energy, in eV", "methods_and_checks": ["Plane-wave PAW DFT on slabs in the DFT code, with no zero-point terms. A learned potential proposed the structures, r²SCAN+rVV10 converged them, and any other method is a single point on those. This sort of step hasn't been checked against measurements. Where 17 of our saddles' energies from the gas were set against experiments, mostly for small molecules on silicon and metals, r²SCAN+rVV10 was off by 0.38 eV on average (70% of their mean size), and too low in 16. On the same structures the error was 0.30 eV (55%) in rev-vdW-DF2, 0.28 eV (51%) in RPBE. RPBE has no dispersion term, so can put a state that dispersion binds, as it does a large adsorbed molecule, far too high. The methods' agreement is therefore also counted without it."], "members": [{"member": "Co", "note": "Its own record lists a doubt.", "r²SCAN+rVV10": 0.05, "HSE06-D3(BJ)": 0.35, "rev-vdW-DF2": -0.5, "RPBE": 0.18}, {"member": "Fe", "note": "Its own record lists a doubt.", "r²SCAN+rVV10": 0.26, "HSE06-D3(BJ)": 0.06, "rev-vdW-DF2": 0.25, "RPBE": 0.47}, {"member": "Mn", "note": "Its own record lists a doubt.", "r²SCAN+rVV10": 0.3, "HSE06-D3(BJ)": 0.04, "rev-vdW-DF2": 0.26, "RPBE": 0.51}, {"member": "Ni", "note": "Its own record lists a doubt.", "r²SCAN+rVV10": -0.54, "HSE06-D3(BJ)": -0.25, "rev-vdW-DF2": -1.21, "RPBE": -0.47}], "agreement": {"margin": 0.03, "all methods but RPBE": {"on_each_member's_sign": {"agree": 3, "disagree": 1}, "on_each_pair's_order": {"agree": 3, "disagree": 2, "too_close_to_tell": 1}}, "all methods": {"on_each_member's_sign": {"agree": 3, "disagree": 1}, "on_each_pair's_order": {"agree": 3, "disagree": 2, "too_close_to_tell": 1}}, "HSE06-D3(BJ) against r²SCAN+rVV10": {"on_each_member's_sign": {"agree": 4, "disagree": 0}, "on_each_pair's_order": {"agree": 3, "disagree": 2, "too_close_to_tell": 1}, "mean_difference": 0.0325, "mean_absolute_difference_as_percent_of_the_mean_size": 91.3, "mean_absolute_difference_in_changes_between_members_as_percent_of_their_mean_size": 79.5}, "rev-vdW-DF2 against r²SCAN+rVV10": {"on_each_member's_sign": {"agree": 3, "disagree": 1}, "on_each_pair's_order": {"agree": 5, "disagree": 0, "too_close_to_tell": 1}, "mean_difference": -0.318, "mean_absolute_difference_as_percent_of_the_mean_size": 110.4, "mean_absolute_difference_in_changes_between_members_as_percent_of_their_mean_size": 91.2}, "RPBE against r²SCAN+rVV10": {"on_each_member's_sign": {"agree": 4, "disagree": 0}, "on_each_pair's_order": {"agree": 6, "disagree": 0}, "mean_difference": 0.155, "mean_absolute_difference_as_percent_of_the_mean_size": 53.9, "mean_absolute_difference_in_changes_between_members_as_percent_of_their_mean_size": 18.3}}}]}